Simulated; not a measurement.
{"formula": "Ba2BiMnO6", "space_group": "Fm-3m", "property": "optical response and colour of a metal", "method": {"name": "r²SCAN+U (U = 1.7 eV on Mn)", "program": "dft", "known_error": "In our tests on 21 metals, its reflectance near 633 nm missed the measured one by 4 percentage points in the median, but by 19 to 28 in copper, TiN and AuAl₂, and in an earlier test by 38 in VN."}, "notes": ["The spectrum is that of independent particles, without local fields or spin–orbit coupling. The free electrons' damping isn't calculated, but taken as 0.1 eV. The transitions between bands are smeared by 0.1 eV, and their lifetimes, which would smooth peaks and dips, are left out.", "A reflectance is a flat surface's at normal incidence, and the colour is that of its mirror reflection in daylight. They and ε are means over polarisations. The film is free-standing and has that mean ε, and the sunlight is AM1.5G. The sphere is far smaller than the wavelength, and a value for a range is a mean over photon energy. The dip is the lowest clear local minimum from 390 to 750 nm, and its place is only rough.", "These are the figures of the magnetic order that is given, and can change much with that order. The plasma energy and colour can be far off if the moments are false. Its magnetic order, with its orbitals, has less symmetry than the structure, and so adds to any difference between polarisations. Domains, or warmth, would average that part out.", "The lowest plasmon is taken as the first energy at which ε₁ rises through zero with an ε₂ under 2, or under 5 if that zero is sharp.", "The remaining notes are on the crystal's structure and ground state.", "r²SCAN+U can choose the wrong magnetic order, or give one to a crystal that really has none."], "caution": "The crystal's structure or ground state is in some doubt; see the notes after the results.", "structure": {"cell": {"a": 8.247}, "sites": [["Ba", "8c", 0.25, 0.25, 0.25], ["Bi", "4a", 0, 0, 0], ["Mn", "4b", 0.5, 0.5, 0.5], ["O", "24e", 0.2608, 0, 0]], "relaxed_in": "r²SCAN+U (U = 1.7 eV on Mn)", "starting_structure": "a calculated one from the Alexandria database"}, "values": {"unscreened_plasma_energy_of_free_electrons_eV": 2.13, "polarisation_of_plasmon_and_onset": "in the direction in which the crystal conducts best", "lowest_plasmon_eV": null, "interband_onset_eV": null, "reflectance_percent": {"450 nm": 17, "550 nm": 28, "633 nm": 29, "650 nm": 27}, "permittivity_at_633_nm": {"ε1": 4.7, "ε2": 6.5}, "dip_in_reflectance": {"wavelength_nm": 400, "reflectance_percent": 7}, "interband_ε2": {"0.5 eV": 6.0, "0.75 eV": 20, "1 eV": 7.9, "1.25 eV": 4.9, "1.5 eV": 4.2, "2 eV": 6.8, "3 eV": 1.5, "5 eV": 2.0}, "colour_CIELAB": {"L*": 60, "a*": -4, "b*": 17, "C*": 17}, "sunlight_absorbed_by_an_opaque_piece_percent": 69, "daylight_through_a_10_nm_film_percent": 55, "width_of_hyperbolic_range_eV": null, "absorption_of_a_small_sphere_in_water_um2_per_um3": {"400 to 700 nm": 22, "700 to 1350 nm": 14}, "mean_interband_ε2_from_800_to_2500_nm": 9.2}, "ground_state": {"method": "r²SCAN+U", "program": "dft", "energy_above_hull_meV_per_atom": 52, "magnetic_order": "antiferromagnetic"}, "notes_on_the_results": {"notes": ["The free electrons' plasma energy is 2.13 eV (2.5 at 35° from c, 2.5 at 45° from a and 0.8 at 55° from a). The plasmon is given for light polarised in the direction in which the crystal conducts best. That polarisation's ε₁ first rises through zero at 0.51 eV, but with an ε₂ of 13 that is too damped to count as a plasmon. That polarisation has no plasmon up to 23 eV.", "Up to 8 eV, the mean ε₂ of the transitions between bands has local peaks of 20 at 0.8 eV, 7.1 at 2.1 eV, 3.6 at 4.7 eV and 4.2 at 5.4 eV. For light polarised in the direction in which the crystal conducts best, the ε₂ of the transitions between bands is already over 1 at 0.3 eV, the lowest energy that is looked at, so no onset is given.", "At 633 nm, depending on the polarisation, the reflectance runs from 26 to 35%, a contrast of 9 points.", "Between 0.5 and 5 eV, a small sphere of it in water absorbs with its most prominent peak at 2.68 eV, where its cross-section for each volume is 33 μm² per μm³ and ε is −1.7 + 4.6i for the polarisation that absorbs most. The sphere's plasmon needs ε₁ near −3.5 and a small ε₂.", "From 0.3 eV, the lowest energy that is looked at, to 0.41 eV the crystal is hyperbolic: ε₁ is negative for one polarisation and positive for another, and in both larger in size than ε₂. The loss matters least at 0.30 eV, where ε is −45 + 23i at 45° from a and 6.1 + 2.9i at 55° from a. Its upper end is set by the negative ε₁, and just beyond it ε is −12 + 13i at 45° from c.", "The order of its spins splits polarisations that the structure makes alike, so its contrast between polarisations and any hyperbolic range may owe something to that order, and aren't given as values.", "The remaining notes are on the crystal's structure and ground state.", "The crystal comes out as a metal with its U, which suits insulators: a U favours moments, and an order of charges or orbitals that would open a gap can be missed."]}, "run_times": {"this_property": ["r²SCAN+U single point with independent-particle optics (20 atoms, 392 k-points, 204 bands, k·p interpolation between the k-points, spin-polarised): 1.9 min on 16 vCPUs (AMD EPYC)."]}}